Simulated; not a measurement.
{"formula": "Cr6GaAs", "space_group": "R-3", "property": "electric field gradients and quadrupole couplings", "method": {"name": "r²SCAN", "program": "dft", "known_error": "In our tests on 74 crystals, none a known magnet or with a U, 83 quadrupole couplings lay typically 10% from the measured ones, but small ones can be far off, and in four salts with nearly degenerate d orbitals Fe's Mössbauer splittings were mostly 1.6 to 3 times too large."}, "notes": ["The gradients are for atoms at rest. Vzz is the tensor's principal value of largest size. A coupling is the size of eQVzz/h, for the isotope's tabulated quadrupole moment Q (Stone, IAEA, INDC(NDS)-0833, 2021).", "The gradients are those of the magnetic state, whose order, uneven filling of the orbitals or slight distortion can give a site a gradient or an asymmetry that the structure's symmetry forbids. Where it makes a site's atoms differ, the largest is given. An NQR line leaves out the hyperfine field of that order, which would split it.", "The remaining notes are on the crystal's structure and ground state.", "r²SCAN puts the magnetic metals Cr, Fe and Co too low in energy beside many of their compounds, so one that has been made can seem unstable, most of all where that element is among its competing phases.", "r²SCAN can give a metal moments that are too large, or that the real one lacks, and can choose the wrong order.", "r²SCAN's large moments on Cr made several metals' volumes over 5% too large in our tests."], "caution": "Some of these results are doubtful; see the notes after them.", "values": {"sites": {"Cr": {"Vzz_1e21_V_per_m2": 2.24, "asymmetry": 0.8, "isotope": "53Cr", "quadrupole_coupling_size_MHz": 8.11, "highest_NQR_line_MHz": 4.47}, "Ga": {"Vzz_1e21_V_per_m2": 5.04, "asymmetry": 0.0, "isotope": "69Ga", "quadrupole_coupling_size_MHz": 20.8, "highest_NQR_line_MHz": 10.4}, "As": {"Vzz_1e21_V_per_m2": 5.73, "asymmetry": 0.0, "Vzz_axis": "along c", "isotope": "75As", "quadrupole_coupling_size_MHz": 43.1, "highest_NQR_line_MHz": 21.6}}}, "structure": {"cell": {"a": 6.922, "c": 8.409}, "sites": [["Cr", "18f", 0.0008, 0.274, 0.7517], ["Ga", "3a", 0, 0, 0], ["As", "3b", 0, 0, 0.5]], "relaxed_in": "r²SCAN", "starting_structure": "a calculated one, made by putting other elements into a structure from the Materials Project or the Crystallography Open Database and relaxing it with the learned potential PET-OMat"}, "ground_state": {"method": "r²SCAN", "program": "dft", "energy_above_hull_meV_per_atom": 165, "magnetic_order": "antiferromagnetic"}, "notes_on_the_results": {"notes": ["By Löwdin's projections, As's p orbital along the axis of Vzz holds 1.30 electrons, and the two across it 1.34 each on average. These counts move charge from anions to cations, so they compare only between sites with like neighbours, and to about 0.03 electron. In our tests an imbalance of under 0.2 electron followed the gradient poorly.", "At Cr and Ga, a coarser mesh of k-points may change the gradient by up to a quarter, or by 0.04 × 10²¹ V/m² where it is small.", "The remaining notes are on the crystal's structure and ground state.", "The crystal's relaxation began in space group Pm-3 with 8 atoms in the primitive cell, and didn't keep that symmetry."]}, "run_times": {"this_property": ["r²SCAN single point with electric field gradients, 2 runs (8 atoms, spin-polarised): 91 s (2,000 k-points) and 2.6 min (3,456 k-points) on 16 vCPUs (AMD EPYC).", "r²SCAN single point (8 atoms, 686 k-points, spin-polarised): 43 s on 16 vCPUs (AMD EPYC).", "Together these used 77 vCPU-minutes."]}}